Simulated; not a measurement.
{"formula": "CmSbO4", "space_group": "P2_1/c", "property": "refractive index and optical absorption", "method": {"name": "r²SCAN by independent particles, moved to HSE06's gap, without excitons, local fields, phonons or spin–orbit coupling", "program": "dft", "known_error": "We have no test on magnets, and in our tests on 54 other crystals with direct gaps over 1.2 eV, it missed the refractive index measured below the gap by 3% on average."}, "notes": ["In a magnet one shift for all transitions is crude, and those within an ion's own shell, which colour many such crystals, are missing. If p, d or f levels of Cm and Sb form a band edge, spin–orbit coupling mixes them, which can brighten a weak or forbidden transition, though not one that parity forbids, and can shrink the spread between polarisations. r²SCAN misplaces the f levels of Cm, so the transitions from or to them are unreliable.", "Spin–orbit coupling, which is left out, narrows the band gap by an estimated 0.39 eV, and may move the onsets by as much. A solar cell's efficiency could be far from this one.", "The onsets share the error of HSE06's gap. We have no test on such magnets, and in our tests on four magnetic dioxides of actinides HSE06 missed the measured gap by 0.3 eV on average.", "The remaining notes are on the crystal's structure and ground state.", "Rough estimates, from structures that learned potentials relaxed, put some other structures of this formula higher, and DFT didn't calculate them.", "Nearly all the compounds of Cm from which the hull is built are copies of like elements' compounds, so a missing competing phase is likelier than usual.", "The gap in r²SCAN is typically 20 to 30% too narrow, by our tests.", "With spin–orbit coupling a gap in r²SCAN is usually too narrow, so it needn't be nearer the real one than the gap without.", "r²SCAN can choose the wrong magnetic order, or give one to a crystal that really has none."], "structure": {"cell": {"a": 7.692, "b": 5.486, "c": 7.631, "beta": 100.15}, "sites": [["Cm", "4e", 0.149, 0.2247, 0.3966], ["Sb", "4e", 0.3376, 0.7321, 0.1981], ["O", "4e", 0.1191, 0.5259, 0.1748], ["O", "4e", 0.1759, 0.0009, 0.1275], ["O", "4e", 0.3321, 0.6369, 0.9444], ["O", "4e", 0.4387, 0.0888, 0.7986]], "relaxed_in": "r²SCAN", "starting_structure": "a guess, made by putting other elements into another crystal's structure, with its cell estimated from like compounds, by learned potentials and a fit to DFT's volumes"}, "values": {"refractive_index_at_long_wavelengths": 2.02, "electronic_permittivity": 4.07, "refractive_index_at_589_nm": 2.06, "refractive_index_at_589_nm_by_polarisation": {"at 13° from a": 2.03, "at 23° from c": 2.07, "along b": 2.08}, "birefringence_at_long_wavelengths": 0.046, "birefringence_at_589_nm": 0.048, "abbe_number": 33, "onset_of_direct_absorption_at_1_per_μm_eV": 3.62, "onset_above_band_gap_eV": 0.41, "onset_of_direct_absorption_at_10_per_μm_eV": 5.18, "direct_absorption_at_589_nm_per_μm": 0, "efficiency_of_an_ideal_solar_cell_0.5_μm_thick_by_direct_absorption_percent": 1.0}, "ground_state": {"method": "r²SCAN", "program": "dft", "energy_above_hull_meV_per_atom": 0, "magnetic_order": "antiferromagnetic"}, "notes_on_the_results": {"notes": ["Every transition is moved up by 1.36 eV, which makes the least direct gap 3.24 eV, as in HSE06. The band gap in HSE06 is 3.21 eV, and without phonons nothing is absorbed between the two.", "The transition across r²SCAN's least direct gap, at Γ, is forbidden or nearly so: its Kane energy 2|p|²/m is under 0.01 eV. The first transition at that point whose mean Kane energy is 1 eV or more lies 2.51 eV higher.", "Direct absorption that is under 1 per μm, but can still matter in a thick piece, begins at the least direct gap of 3.24 eV.", "Some polarisation reaches 1 per μm at 3.53 eV, and at 3.77 eV all of them do, a spread of 0.24 eV. The first polarisation lies nearly perpendicular to the ab plane and the last at 16° from a, 70° apart.", "Up to 10 eV, the mean ε₂, smoothed by 0.1 eV, has peaks of 2.4 at 6.3 eV and 3.6 at 8.3 eV."]}, "run_times": {"this_property": ["HSE06 single point with band energies (24 atoms, 24 k-points, bands at 4 k-points, spin-polarised): 8.8 min on 16 vCPUs (Intel Xeon).", "r²SCAN single point with independent-particle optics, 2 runs (24 atoms, 120 k-points, spin-polarised): 2.6 min (1 k-point for the optics, 82 empty bands) and 55 min (118 empty bands, k·p interpolation between the k-points) on 16 vCPUs (Intel Xeon).", "Together these used 18 vCPU-hours."]}}